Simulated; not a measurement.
{"formula": "YbSe", "space_group": "Fm-3m", "property": "relaxed structure and ground state", "method": {"name": "r²SCAN", "program": "ABINIT 10.8.3", "in_general": "The crystal is relaxed with density functional theory in ABINIT, a plane-wave PAW code, using r²SCAN, a meta-GGA functional, with spin. DFT starts from a learned potential's guess (PET-MAD or PET-OMat) where that lies near the starting structure, and from the starting structure too where the guess goes far. A few collinear magnetic orders are tried wherever a moment survives, and the relaxation keeps the starting symmetry unless such an order lowers it. All this is at 0 K, for perfectly ordered crystals, without zero-point energy, spin–orbit coupling, a Hubbard U or long-range dispersion forces. ABINIT's PAW files are the JTH set, which was made with PBE.", "caveats": ["r²SCAN binds trivalent Yb too weakly, by about 0.6 eV for each Yb atom beyond its usual error, and divalent YbCl₂ by 0.4, in our tests against measurement."]}, "caution": "Some of these results are doubtful; see the notes after them.", "structure": {"cell": {"a": 5.836}, "sites": [["Yb", "4a", 0, 0, 0], ["Se", "4b", 0.5, 0.5, 0.5]], "relaxed_in": "r²SCAN", "starting_structure": "a measured one from the Crystallography Open Database", "before_relaxation": {"space_group": "Fm-3m", "cell": {"a": 5.867}, "sites": [["Yb", "4a", 0, 0, 0], ["Se", "4b", 0.5, 0.5, 0.5]]}}, "values": {"volume_Å3_per_atom": 24.84, "density_g_per_cm3": 8.42, "formation_energy_eV_per_atom": -2.196, "band_gap_eV": 0.0, "magnetic_order": "none"}, "measured": ["Measured at an unlisted temperature: a = 5.867 Å (Wyckoff, Crystal Structures, volume 1, 1963; COD 9008774). The relaxed volume is 1.6% smaller."], "notes_on_the_results": {"notes": ["Relaxed YbSe: space group Fm-3m, 2 atoms in the primitive cell, 24.84 Å³ per atom, 8.42 g/cm³", "Neighbours: Yb has 6 Se at 2.92 Å [YbSe₆ octahedron]. Se has 6 Yb at 2.92 Å.", "Formation energy: −2.196 eV per atom, from fcc Yb (space group Fm-3m) and trigonal Se (space group P3_121).", "Magnetism: no moments. No lower state came from starting with parallel spins. The first, coarse run had moments, which died in the relaxation.", "Band gap (r²SCAN): none, as the valence and conduction bands overlap, by at least 0.15 eV. The density of states at the Fermi level, averaged over about 0.1 eV, is 0.55 per eV per atom. But r²SCAN puts ytterbium's filled 4f states too high, which often closes a gap. The electrons here nearly fill whole bands, so the real crystal may well be a semiconductor."], "on_the_method": {"caveats": ["The density of states at the Fermi level, averaged over about 0.1 eV, is 0.55 per eV per atom. But r²SCAN puts ytterbium's filled 4f states too high, which often closes a gap."]}}, "run_times": {"this_calculation": ["ABINIT, r²SCAN single point, 3 runs (2 atoms, light settings): from 64 s (9×9×9 k-mesh) to 2.9 min (9×9×9 k-mesh, spin-polarised) on 16 vCPUs, summing to 5.5 min.", "The learned potential PET-OMat, finite-difference Hessian to precondition DFT's relaxation, 3 runs (2 atoms): 7 to 9 s each on 4 vCPUs, summing to 25 s.", "ABINIT, r²SCAN relaxation, 3 runs (2 atoms): from 4.5 min (13×13×13 k-mesh, 3 steps) to 72 min (1,024 k-points, spin-polarised, 4 steps) on 16 vCPUs (AMD EPYC), summing to 1.9 h.", "ABINIT, r²SCAN single point with band energies (2 atoms, 1,024 k-points, bands at 96 k-points): 74 s on 16 vCPUs (AMD EPYC).", "Together these used 33 vCPU-hours."]}}